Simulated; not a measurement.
{"formula": "La5Rh2Bi", "space_group": "I4/mcm", "property": "plasma frequency and Fermi velocity", "method": {"name": "r²SCAN", "program": "The DFT code and BoltzTraP2 26.3.1", "known_error": "In our tests on 28 metals, its plasma frequencies missed the measured ones by 13% in the median and were mostly too high, most of all in the magnets Fe and FeSn, at 1.7 and 2.6 times the measured."}, "notes": ["BoltzTraP2 interpolated the bands from 834 irreducible k-points. The sums over the Fermi surface are at 300 K, without spin–orbit coupling. The plasma frequency is Drude's, unscreened. All electrons are taken to have one mean free path λ, which isn't calculated. Correlations that make electrons heavier are left out.", "These are the figures of the magnetic order that is given, and can change much with that order."], "caution": "The crystal's structure or ground state is in some doubt; see the notes after the results.", "structure": {"cell": {"a": 8.192, "c": 14.131}, "sites": [["La", "4c", 0, 0, 0], ["La", "16l", 0.1559, 0.6559, 0.1332], ["Rh", "8h", 0.3514, 0.8514, 0], ["Bi", "4a", 0, 0, 0.25]], "relaxed_in": "r²SCAN", "starting_structure": "a calculated one from the Alexandria database"}, "values": {"plasma_frequency_eV": 1.99, "rms_fermi_velocity_1e5_m_per_s": 2.41, "resistivity_times_mean_free_path_1e-16_ohm_m2": 32.5, "lowest_plasma_frequency_eV": 1.53, "highest_plasma_frequency_eV": 2.18, "resistivity_times_mean_free_path_along_best_axis_1e-16_ohm_m2": 27.3, "resistivity_times_mean_free_path_along_worst_axis_1e-16_ohm_m2": 52.0, "spin_polarisation_of_current_percent": -11}, "ground_state": {"method": "r²SCAN", "program": "dft", "energy_above_hull_meV_per_atom": 40, "magnetic_order": "ferromagnetic", "kind_of_order_is_decided_in_this_method": false}, "notes_on_the_results": {"notes": ["The plasma frequency is 2.18 eV in the ab plane and 1.53 along c, with a root mean square of 1.99.", "The resistivity times λ is 27.3 × 10⁻¹⁶ Ω m² in the ab plane and 52.0 along c, with a harmonic mean of 32.5.", "The mean plasma frequency is 1.33 eV for the majority spin and 1.48 eV for the minority spin, which add in squares. In these sums the two spins have 0.31 and 0.46 states per eV and atom, with root-mean-square velocities of 2.55 and 2.32 × 10⁵ m/s. With one relaxation time, the current's spin polarisation is 11%, in favour of the minority spin.", "The remaining notes are on the crystal's structure and ground state.", "The magnetic order is undecided, since the lowest states are too close to rank with confidence. DFT often gives a metal weak moments that the real one lacks, so this one's may not be real."]}, "run_times": {"this_property": ["r²SCAN single point with band energies, 10 runs (16 atoms, 200 k-points, spin-polarised): from 44 s (bands at 27 k-points) to 3.2 min (bands at 320 k-points) on 16 vCPUs, summing to 22 min.", "BoltzTraP2, band interpolation and Boltzmann transport, 5 runs (16 atoms, 21 bands): from 4 s (27 irreducible k-points) to 12 s (834 irreducible k-points) on 4 vCPUs (AMD EPYC), summing to 30 s.", "Together these used 5.8 vCPU-hours."]}}